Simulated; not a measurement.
{"formula": "Sc2Ti2Ge2C", "space_group": "I4/mmm", "property": "a calculation that gave no result", "of": {"calculation": "magnetocrystalline anisotropy", "settings": {"functional": "r2SCAN", "self-consistent": false}}, "method": {"name": "magnetocrystalline anisotropy, for the crystal as relaxed in r²SCAN", "program": "dft"}, "caution": "The crystal's structure or ground state is in some doubt; see the notes after the results.", "structure": {"cell": {"a": 4.098, "c": 14.139}, "sites": [["Sc", "4e", 0, 0, 0.1639], ["Ti", "4c", 0, 0.5, 0], ["Ge", "4e", 0, 0, 0.3648], ["C", "2a", 0, 0, 0]], "relaxed_in": "r²SCAN", "starting_structure": "a calculated one from the Alexandria database"}, "ground_state": {"method": "r²SCAN", "program": "dft", "energy_above_hull_meV_per_atom": 26, "magnetic_order": "ferromagnetic"}, "notes_on_the_results": {"notes": ["The anisotropy is not settled, since the spins' response to spin–orbit coupling could not be solved.", "The remaining notes are on the crystal's structure and ground state.", "DFT often gives a metal weak moments that the real one lacks, so this one's may not be real."]}, "run_times": {"this_calculation": ["r²SCAN single point with force-theorem magnetic anisotropy, stopped by an error (7 atoms, 486 k-points, spin-polarised): 23 s on 16 vCPUs (Intel Xeon)."]}}